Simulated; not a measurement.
{"formula": "CoP3", "space_group": "Im-3", "property": "relaxed structure and ground state", "method": {"name": "r²SCAN", "program": "VASP 6.6.1", "in_general": "The crystal is relaxed with density functional theory in VASP, a plane-wave PAW code, using r²SCAN, a meta-GGA functional, with spin. DFT starts from a learned potential's guess (PET-MAD or PET-OMat) where that lies near the starting structure, and from the starting structure too where the guess goes far. A few collinear magnetic orders are tried wherever a moment survives, and the relaxation keeps the starting symmetry unless such an order lowers it. All this is at 0 K, for perfectly ordered crystals, without zero-point energy, spin–orbit coupling, a Hubbard U or long-range dispersion forces. VASP gives the energies, forces and stresses, and our own optimiser moves the atoms and the cell, with the stress corrected for the finite cutoff.", "caveats": ["r²SCAN puts the magnetic metals Cr, Fe and Co too low in energy beside many of their compounds, so one that has been made can seem unstable, most of all where that element is among its competing phases. In our tests, the formation energies of CoSb, Co₂P, Zr₂Co, HfCo₂, FeGe, FeSi and Cr₃Si lay about 0.1 to 0.2 eV per atom above measured ones, but those of Pt's alloys with Cr or Fe (CrPt₃, FePt, FePt₃ and Fe₃Pt) lay about as far below."]}, "notes": ["r²SCAN puts the magnetic metals Cr, Fe and Co too low in energy beside many of their compounds, so one that has been made can seem unstable, most of all where that element is among its competing phases. In our tests, the formation energies of CoSb, Co₂P, Zr₂Co, HfCo₂, FeGe, FeSi and Cr₃Si lay about 0.1 to 0.2 eV per atom above measured ones, but those of Pt's alloys with Cr or Fe (CrPt₃, FePt, FePt₃ and Fe₃Pt) lay about as far below."], "values": {"volume_Å3_per_atom": 14.19, "density_g_per_cm3": 4.44, "formation_energy_eV_per_atom": -0.504, "cohesive_energy_eV_per_atom": 4.23, "band_gap_eV": 0.0, "magnetic_order": "none"}, "structure": {"cell": {"a": 7.687}, "sites": [["Co", "8c", 0.25, 0.25, 0.25], ["P", "24g", 0, 0.1455, 0.348]], "relaxed_in": "r²SCAN", "starting_structure": "a measured one from the Crystallography Open Database", "before_relaxation": {"space_group": "Im-3", "cell": {"a": 7.711}, "sites": [["Co", "8c", 0.25, 0.25, 0.25], ["P", "24g", 0, 0.1451, 0.349]]}}, "measured": ["Measured at an unlisted temperature: a = 7.711 Å (Jeitschko et al., Zeitschrift für anorganische und allgemeine Chemie 626, 1112, 2000; COD 1526482). The relaxed volume is 0.9% smaller. In the measured cell, the relaxed fractional coordinates put every atom within 0.01 Å of its measured place."], "notes_on_the_results": {"notes": ["Relaxed CoP₃: space group Im-3, 16 atoms in the primitive cell, 14.19 Å³ per atom, 4.44 g/cm³", "Neighbours: Co has 6 P at 2.21 Å [CoP₆ octahedron, angles 84 to 96°]. P has 2 Co at 2.21 Å and 2 P at 2.24 and 2.34 Å. The shortest Co–Co distance is 3.84 Å.", "Formation energy: −0.504 eV per atom, from ferromagnetic fcc Co (space group Fm-3m, lower in r²SCAN than its usual form) and black P (space group Cmce; measured enthalpies start from red P or else from white P, which lies higher).", "Cohesive energy: 4.23 eV per atom, from free atoms. The elements' own are Co 4.70, P 3.40. These all leave out spin–orbit coupling, which usually lowers a free atom's energy more than a bound one's, and so would probably lower the crystal's cohesive energy by up to about 0.02 eV per atom.", "Magnetism: no moments. No lower state came from starting with parallel spins.", "Band gap (r²SCAN): none, as the valence and conduction bands overlap, by at least 0.08 eV. The density of states at the Fermi level, averaged over about 0.1 eV, is under 0.02 per eV per atom."]}, "run_times": {"this_calculation": ["VASP, r²SCAN single point, 5 runs (16 atoms): from 2.5 min (5×5×5 k-mesh, light settings) to 6.5 min (6×6×6 k-mesh) on 4 vCPUs, summing to 23 min.", "The learned potential PET-OMat, finite-difference Hessian to precondition DFT's relaxation (16 atoms): 10 s on 4 vCPUs (Intel Xeon).", "VASP, r²SCAN relaxation (16 atoms, 5×5×5 k-mesh, 3 steps): 4.2 min on 16 vCPUs (Intel Xeon).", "VASP, r²SCAN single point with band energies (16 atoms, 6×6×6 k-mesh, bands at 189 k-points): 13 min on 16 vCPUs (AMD EPYC).", "Together these used 6.2 vCPU-hours."]}}